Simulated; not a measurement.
{"formula": "CaMg2Cl6·12H2O", "space_group": "R-3", "property": "phonon spectrum", "method": {"name": "harmonic phonons by finite displacements in r²SCAN+rVV10", "program": "Our DFT code for the forces and phonopy 4.13 for the interpolation, with our own scripts for the force constants and sums", "known_error": "In our tests of r²SCAN, 11 of 136 crystals with a measured structure had an imaginary mode, and in 7 crystals whose lowest mode was at 20i to 73i cm⁻¹, VASP's lay within 9 cm⁻¹ of it."}, "notes": ["The force constants are from frozen waves at 4 distinct wavevectors, on a superlattice that is at least 16 Å across.", "The LO–TO splitting is from Born charges and ε∞ found by perturbation theory in our DFT code with r²SCAN.", "The optical frequencies at Γ are without the shift of the longitudinal modes.", "The zone's boundary is listed only where a wave doubles the cell.", "The low modes, which move whole molecules or free atoms against one another, weren't tested against measurement.", "The dispersion's lines are in the reciprocal axes of the conventional cell, and run from Γ up to the wave that doubles the primitive cell. A point with * is interpolated, which is least sure for the lowest branches, and can make a real mode imaginary. At ζ = 0 the longitudinal modes have their shift for that direction. Only the lowest and the highest modes are listed, and … stands for the rest.", "A negative frequency is an imaginary one.", "Wavevectors q are in the reciprocal axes of the conventional cell.", "The remaining notes are on the crystal's structure and ground state.", "In a crystal of molecules, the gap in r²SCAN+rVV10 was typically 35 to 45% narrower than by G₀W₀ in our tests."], "caution": "Some of these results are doubtful; see the notes after them.", "values": {"has_imaginary_modes": true, "most_imaginary_frequency_cm-1": -229, "most_imaginary_at": "q = (0, 0, 3/2)", "highest_frequency_cm-1": 3788, "optical_frequencies_at_gamma_cm-1": [-193, -158, -158, 50, 50, 57, 72, 72, 72, 78, 84, 84, 96, 96, 101, 104, 104, 107, 109, 109, 120, 120, 124, 124, 126, 135, 147, 149, 149, 160, 161, 165, 165, 171, 171, 186, 189, 190, 190, 190, 190, 200, 209, 209, 225, 225, 229, 234, 237, 237, 253, 256, 256, 288, 308, 308, 313, 313, 350, 365, 370, 394, 404, 404, 421, 421, 441, 445, 445, 450, 450, 450, 459, 480, 493, 493, 498, 498, 533, 543, 546, 559, 559, 569, 569, 577, 577, 584, 595, 595, 656, 656, 659, 659, 698, 707, 1570, 1570, 1575, 1575, 1581, 1591, 1615, 1615, 1628, 1653, 1657, 1657, 3472, 3472, 3472, 3472, 3477, 3479, 3555, 3555, 3557, 3574, 3574, 3581, 3655, 3655, 3657, 3657, 3665, 3672, 3762, 3764, 3769, 3769, 3771, 3771], "highest_longitudinal_frequency_at_gamma_cm-1": 3788, "frequencies_at_zone_boundary_cm-1": {"q = (0, 0, 3/2)": [-229, -229, -23, 36, 36, 47, 63, 63, 70, 76, 76, 78, 78, 78, 88, 90, 90, 100, 100, 105, 105, 113, 119, 119, 134, 135, 135, 135, 141, 143, 149, 149, 155, 155, 162, 162, 163, 186, 189, 192, 192, 192, 192, 194, 199, 225, 225, 227, 237, 237, 237, 244, 244, 260, 265, 265, 293, 311, 311, 311, 311, 328, 369, 381, 408, 408, 410, 410, 413, 438, 446, 446, 448, 448, 453, 460, 473, 493, 493, 506, 506, 544, 548, 549, 549, 552, 568, 568, 578, 582, 582, 597, 597, 644, 644, 675, 675, 701, 709, 1568, 1568, 1581, 1581, 1582, 1604, 1615, 1615, 1620, 1653, 1653, 1657, 3467, 3467, 3471, 3471, 3482, 3509, 3555, 3555, 3561, 3574, 3574, 3587, 3653, 3653, 3658, 3658, 3668, 3675, 3763, 3763, 3769, 3769, 3771, 3771], "q = (0, 1/2, 1)": [-228, -185, -88, 28, 39, 50, 52, 55, 58, 62, 74, 74, 81, 83, 85, 92, 97, 97, 101, 106, 107, 111, 112, 120, 122, 125, 132, 138, 142, 144, 145, 152, 155, 156, 158, 164, 168, 174, 186, 189, 191, 195, 200, 201, 208, 218, 225, 228, 235, 235, 238, 240, 245, 252, 268, 280, 282, 308, 309, 312, 314, 346, 374, 377, 384, 402, 410, 416, 421, 438, 441, 446, 446, 456, 459, 461, 470, 488, 489, 501, 504, 539, 541, 545, 549, 556, 562, 573, 576, 589, 594, 606, 609, 648, 650, 670, 670, 702, 708, 1567, 1572, 1576, 1580, 1584, 1597, 1616, 1618, 1619, 1653, 1655, 1656, 3467, 3469, 3471, 3474, 3486, 3493, 3555, 3558, 3559, 3576, 3577, 3582, 3655, 3656, 3657, 3658, 3668, 3669, 3763, 3763, 3769, 3771, 3772, 3778], "q = (1/2, 0, 1/2)": [-192, -159, -149, 26, 34, 36, 55, 55, 61, 62, 68, 77, 77, 81, 82, 90, 94, 101, 101, 108, 108, 110, 112, 116, 118, 119, 128, 131, 145, 146, 150, 156, 157, 160, 167, 168, 171, 172, 181, 186, 191, 194, 196, 200, 206, 210, 221, 223, 232, 233, 235, 240, 251, 256, 265, 267, 293, 308, 310, 312, 318, 349, 371, 375, 379, 402, 403, 422, 422, 439, 439, 447, 448, 453, 460, 462, 473, 483, 490, 505, 505, 526, 538, 546, 548, 559, 566, 569, 582, 592, 595, 614, 616, 653, 658, 662, 663, 704, 705, 1570, 1571, 1573, 1579, 1580, 1595, 1615, 1619, 1622, 1655, 1655, 1656, 3469, 3470, 3473, 3474, 3482, 3486, 3555, 3556, 3557, 3575, 3585, 3586, 3655, 3655, 3658, 3658, 3666, 3670, 3763, 3764, 3769, 3770, 3771, 3784]}, "dispersion_cm-1": {"(ζ, 0, 0)": {"ζ = 0": [-193, -158, -123, 0, 0, 0, 50, 50, 57, 72, 72, 74, 78, 84, 84, 96, 97, 101, 104, 104, "…", 3762, 3764, 3769, 3769, 3771, 3788], "ζ = 3/4*": [-220, -201, -68, 32, 34, 42, 52, 60, 65, 69, 70, 75, 76, 80, 87, "…", 3764, 3769, 3770, 3771, 3776], "ζ = 3/2": [-228, -185, -88, 28, 39, 50, 52, 55, 58, 62, 74, 74, 81, 83, 85, "…", 3763, 3769, 3771, 3772, 3778]}, "(ζ, ζ, 0)": {"ζ = 0": [-193, -158, -123, 0, 0, 0, 50, 50, 57, 72, 72, 74, 78, 84, 84, 96, 97, 101, 104, 104, "…", 3762, 3764, 3769, 3769, 3771, 3788], "ζ = 1/3*": [-218, -178, -101, 26, 37, 42, 50, 60, 62, 62, 67, 72, 79, 85, 89, "…", 3764, 3770, 3770, 3771, 3782], "ζ = 1/2": [-228, -185, -88, 28, 39, 50, 52, 55, 58, 62, 74, 74, 81, 83, 85, "…", 3763, 3769, 3771, 3772, 3778]}, "(0, 0, ζ)": {"ζ = 0": [-158, -158, -128, 0, 0, 0, 50, 50, 57, 72, 72, 72, 78, 84, 84, 96, 96, 102, 104, 104, 109, 109, 115, 120, 120, "…", 3672, 3762, 3764, 3769, 3769, 3771, 3771], "ζ = 3/4*": [-201, -201, -79, 22, 22, 28, 56, 56, 60, 71, 71, 74, 80, 80, 90, 94, 94, 101, 101, 103, 108, 108, 109, "…", 3673, 3763, 3764, 3769, 3769, 3771, 3771], "ζ = 3/2": [-229, -229, -23, 36, 36, 47, 63, 63, 70, 76, 76, 78, 78, 78, 88, 90, 90, 100, 100, 105, 105, 113, 119, 119, "…", 3675, 3763, 3763, 3769, 3769, 3771, 3771]}}, "density_of_states": {"bin_width_cm-1": 200, "percent_of_modes": [30, 16, 19, 6, 0, 0, 0, 4, 5, 0, 0, 0, 0, 0, 0, 0, 0, 9, 9], "percent_imaginary": 2.2}, "mean_frequency_cm-1": null, "zero_point_energy_meV_per_atom": null, "vibrational_entropy_J_per_K_mol_atoms": null, "isochoric_heat_capacity_J_per_K_mol_atoms": null}, "structure": {"cell": {"a": 9.974, "c": 17.177}, "sites": [["Ca", "3a", 0, 0, 0], ["Mg", "6c", 0, 0, 0.324], ["O", "18f", 0.0659, 0.1937, 0.3902], ["O", "18f", 0.0747, 0.1915, 0.7457], ["H", "18f", 0.0033, 0.7785, 0.5843], ["H", "18f", 0.0326, 0.1843, 0.7979], ["H", "18f", 0.0482, 0.5574, 0.4111], ["H", "18f", 0.0902, 0.8297, 0.4084], ["Cl", "18f", 0.0735, 0.8232, 0.0939]], "relaxed_in": "r²SCAN+rVV10", "starting_structure": "a measured one from the Crystallography Open Database"}, "ground_state": {"method": "r²SCAN+rVV10", "program": "our DFT code", "energy_above_hull_meV_per_atom": 5, "magnetic_order": "none"}, "notes_on_the_results": {"notes": ["There are imaginary modes at 4 of the 4 wavevectors that were calculated. The lowest calculated mode is 229i cm⁻¹ at q = (0, 0, 3/2). It has 81% of its kinetic energy on H and 18% on O. H moves furthest. So the crystal would distort at 0 K, unless zero-point motion prevents it. Heat can make such a structure stable, which harmonic phonons can't show.", "The sums over the modes don't count as values, since they need every mode to be real. With every imaginary mode, which is 2.2% of all, taken as a real one of the same size, the sums over the zone give a mean frequency of 1004 cm⁻¹, a zero-point energy of 186.7 meV per atom, and at 298 K an entropy of 18.4 and a heat capacity of 15.0 J/(K·mol of atoms). The lowest gap in the spectrum runs from 318 to 325 cm⁻¹."]}, "run_times": {"this_property": ["Our DFT code, r²SCAN+rVV10 single point, 209 runs: from 7 s (45 atoms, 32 k-points) to 52 s (90 atoms, 16 k-points) on 16 vCPUs, summing to 65 min.", "Our DFT code, r²SCAN DFPT permittivity and Born charges with their ground state (45 atoms, 3×3×3 k-mesh, further k-points of its own for the field's response): 18 s on 16 vCPUs (AMD EPYC).", "phonopy, phonon spectrum and thermal properties from given force constants (45 atoms): 11 s on 4 vCPUs (AMD EPYC).", "phonopy, phonon density of states from given force constants (45 atoms): 5 s on 4 vCPUs (AMD EPYC).", "phonopy, phonon dispersion from given force constants (45 atoms): 2 s on 4 vCPUs (AMD EPYC).", "Together these used 18 vCPU-hours."]}}